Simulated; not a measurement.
{"formula": "ZnO", "space_group": "Pm-3n", "property": "refractive index and optical absorption", "method": {"name": "r²SCAN by independent particles, moved to HSE06's gap, without excitons, local fields, phonons or spin–orbit coupling", "program": "dft", "known_error": "In our tests on 54 crystals with direct gaps over 1.2 eV, it missed the refractive index measured below the gap by 3% on average, while Abbe numbers were about a quarter too high, and absorption near the edge was often only half the measured."}, "notes": ["The onsets share the error of HSE06's gap. In our tests on 31 oxides and halides of Zn, Cd, Ga, In, Ge, Sn or Sb, HSE06's gap was nearly always narrower than the measured one, by 0.55 eV on average.", "The remaining notes are on the crystal's structure and ground state.", "The gap of an oxide of Zn, Cd, In or tetravalent Sn in r²SCAN is often half the real one."], "caution": "Some of these results are doubtful; see the notes after them.", "values": {"refractive_index_at_long_wavelengths": 1.8, "electronic_permittivity": 3.25, "refractive_index_at_589_nm": 1.89, "abbe_number": null, "onset_of_direct_absorption_at_1_per_μm_eV": 2.7, "onset_above_band_gap_eV": 0.0, "onset_of_direct_absorption_at_10_per_μm_eV": 3.47, "direct_absorption_at_589_nm_per_μm": 0, "efficiency_of_an_ideal_solar_cell_0.5_μm_thick_by_direct_absorption_percent": 8.7}, "measured": ["Measured on ZnO (wurtzite, P63mc): electronic permittivity 3.75.", "Measured on ZnO (wurtzite, P63mc): electronic permittivity 3.7 (298 K).", "Measured on ZnO (wurtzite, P63mc): refractive index 2.029 (300 K, one of two principal indices).", "Measured on ZnO (P63mc): refractive index 2.1 (at 550 nm, transparent contact layer material).", "Measured on ZnO (P63mc): refractive index 2.01 (at 633 nm)."], "structure": {"cell": {"a": 5.58}, "sites": [["Zn", "6c", 0.25, 0, 0.5], ["O", "6d", 0.25, 0.5, 0]], "relaxed_in": "r²SCAN", "starting_structure": "a calculated one from the Open Quantum Materials Database"}, "ground_state": {"method": "r²SCAN", "program": "dft", "energy_above_hull_meV_per_atom": 102, "magnetic_order": "none"}, "notes_on_the_results": {"notes": ["Every transition is moved up by 1.32 eV, which makes the least direct gap 2.70 eV, as in HSE06. That is also its band gap.", "The transition across r²SCAN's least direct gap, at Γ, is allowed: its Kane energy 2|p|²/m is 3.49 eV, as a mean over polarisations. That is summed over the 3 transitions within about 0.03 eV of the lowest.", "The index rises by 0.1133 from 656 to 486 nm, for an Abbe number of 7.8, which doesn't count, since the crystal absorbs at or near those wavelengths.", "Sunlight (AM1.5G) offers 4.0 mA/cm² above the band gap of 2.70 eV, of which a film 500 nm thick on a mirror, with no reflection at its front, absorbs 3.9. With only the radiative loss of a perfect absorber with that gap, a film's efficiency would be 8.7%.", "The remaining notes are on the crystal's structure and ground state.", "The crystal lies 102 meV per atom above another structure of this formula, a measured one (COD 2300450) in space group P6_3mc."]}, "run_times": {"this_property": ["HSE06 single point with band energies (12 atoms, 5×5×5 k-mesh, bands at 2 k-points): 21 s on 16 vCPUs (Intel Xeon).", "r²SCAN single point with independent-particle optics (12 atoms, 5×5×5 k-mesh, 92 bands, k·p interpolation between the k-points): 19 s on 4 vCPUs (AMD EPYC).", "r²SCAN single point with independent-particle optics (12 atoms, 5×5×5 k-mesh, 1 k-point for the optics, 17 empty bands): 6 s on 4 vCPUs (AMD EPYC).", "Together these used 7.3 vCPU-minutes."]}}